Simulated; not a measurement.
{"formula": "IrTe6Br3", "space_group": "R-3c", "property": "lattice thermal conductivity", "of": {"temperature_K": 600}, "method": {"name": "the phonons' Boltzmann equation with three-phonon, four-phonon and isotope scattering, and wave-like tunnelling between branches, on forces from r²SCAN+rVV10", "program": "The DFT code, phono3py 4.13 and FourPhonon 1.3, with our own scripts for the force constants", "known_error": "Our test against measurement left out runs that failed such a check."}, "notes": ["The crystal is taken as perfectly ordered, and any mixing of its elements on one kind of site, as in a solid solution, would usually lower the conductivity, and greatly if their masses differ widely.", "Wavevectors q are in the reciprocal axes of the conventional cell. After ≡ comes the shortest equivalent one.", "The values leave out spin–orbit coupling.", "The remaining notes are on the crystal's structure and ground state.", "In our tests on compounds of Rh, Ir, Pd, Pt or Au with oxygen or a halogen, the gap in r²SCAN+rVV10 was typically 30 to 50% narrower than HSE06's, which may itself be too wide.", "With spin–orbit coupling a gap in r²SCAN+rVV10 is usually too narrow, so it needn't be nearer the real one than the gap without."], "caution": "Some of these results are doubtful; see the notes after them.", "structure": {"cell": {"a": 14.773, "c": 9.832}, "sites": [["Ir", "6a", 0, 0, 0.25], ["Te", "36f", 0.0746, 0.1715, 0.0951], ["Br", "18e", 0.7296, 0, 0.25]], "relaxed_in": "r²SCAN+rVV10", "starting_structure": "a calculated one from the Materials Project"}, "values": {"conductivity_W_per_m_K": null}, "ground_state": {"method": "r²SCAN+rVV10", "program": "dft", "energy_above_hull_meV_per_atom": 0, "magnetic_order": "none"}, "notes_on_the_results": {"notes": ["The conductivity isn't settled, since much of the heat would pass by tunnelling between modes, which this method overestimates in a crystal of weakly bound layers, chains or molecules.", "The solution itself came to 0.57 W/(m K), as a mean over directions. That and the figures below may be far off, and count as no values. The force constants were fitted to the forces in 70 randomly displaced supercells, with Born charges found by perturbation theory with r²SCAN.", "By direction, the solution came to 0.28 W/(m K) in the plane of a and b, and 1.16 along c. The lowest isn't settled, since much of it is tunnelling between modes, which this method overestimates across weakly bound layers or chains.", "The heat capacity is 1.33 MJ/(m³ K). In displacements as large as classical thermal motion's, the cubic forces are 23% of the harmonic ones. The strongest bonds set that figure, which says little of a loosely held atom. Over all the modes, most of which carry little heat, the phonons' widths are on average 5.1% of their frequencies, and would be 2.8% without four-phonon scattering. Four-phonon collisions make 21% of the scattering of those that carry the heat.", "Half of the heat is carried by phonons below 28 cm⁻¹, and nine tenths below 97, in a spectrum that reaches 184. Half is carried by free paths of over 5.8 nm, in modes that hold 1.9% of the heat capacity. Half is carried by phonons that are faster than 1.4 km/s, and half by those that live longer than 3.7 ps. These medians follow whichever modes still carry the heat, so more scattering can raise them.", "By frequency, in steps of 20 cm⁻¹ from zero, the shares of the heat are 40, 15, 17, 13, 6, 2, 1 and 4%, with 2% above 160. By branch, counted from the lowest at each wavevector, the first 6 carry 21, 15, 15, 1, 1 and 1%, and the other 54 together 47%.", "These are the 8 modes with the largest shares of the heat on this mesh of 525 wavevectors, each with its number of equivalent wavevectors, its frequency, speed and lifetime, and their joint share: branch 3 at q = (0, 1/5, 1/7), ×6, 17 cm⁻¹, 2.7 km/s, 16 ps, 3.2%; branch 3 at q = (0, 0, 1/7), ×2, 15 cm⁻¹, 3.1 km/s, 31 ps, 3.2%; branch 3 at q = (1/5, 0, 0), ×6, 13 cm⁻¹, 2.3 km/s, 17 ps, 3.0%; branch 1 at q = (1/5, 0, 0), ×6, 5 cm⁻¹, 1.1 km/s, 62 ps, 2.5%; branch 2 at q = (1/5, 0, 0), ×6, 7 cm⁻¹, 1.5 km/s, 28 ps, 2.1%; branch 1 at q = (0, 1/5, 1/7), ×6, 11 cm⁻¹, 1.8 km/s, 18 ps, 1.6%; branch 2 at q = (1/5, 0, 1/7), ×6, 12 cm⁻¹, 1.7 km/s, 21 ps, 1.6%; branch 3 at q = (1/5, 0, 1/7), ×6, 18 cm⁻¹, 2.3 km/s, 10 ps, 1.5%. The modes nearest Γ also stand for the longer waves that the mesh misses, so their shares, and those of the lowest frequencies, depend on the mesh. The four-phonon rates are sampled at random, so the lifetime and share of a mode that is scattered mostly that way can be far off.", "It would be 29% higher without four-phonon scattering, the same with one isotope of each element, and the same by relaxation times, which treat every collision as resisting the flow. Tunnelling between modes gives 24% of it, or 0.14 W/(m K), which is left out of the shares of the heat above. Our own correction for the longest sound waves, which phono3py's mesh samples poorly, gives 7% of the conductivity. In grains of 100 nm, whose walls scatter every phonon, it is 0.52 W/(m K), or 91% as much. That includes 0.14 W/(m K) of tunnelling, which was calculated again with the walls' scattering added to the modes' widths. Of the heat in those grains, tunnelling aside, half is carried below 44 cm⁻¹ and nine tenths below 102, and the lowest three branches carry 45%. Tunnelling isn't calculated again for the mean values without four-phonon scattering and with one isotope of each element, but is held at 0.14 W/(m K).", "By the fitted force constants, the lowest optical mode at Γ is 22 cm⁻¹, moving the atoms mostly perpendicular to c, with 52% of its kinetic energy on Br and 48% on Te; and the lowest mode of the waves that double the cell, at q = (0, 1/2, 1) ≡ (1/2, 1/2, 0), is 13 cm⁻¹, with 70% of its kinetic energy on Te, 18% on Ir and 12% on Br. Under 40 cm⁻¹ the fit can be off by tens of cm⁻¹, and can hide a weak instability. A mode can be low because its atoms are heavy, so these shares needn't show which atom is held most loosely.", "At 600 K its phonons are strongly damped. Heat then also shifts their frequencies, which is left out, and can change the value by a third or more.", "A separate calculation of its harmonic spectrum, by frozen waves, found no imaginary mode at its own wavevectors.", "The remaining notes are on the crystal's structure and ground state.", "The ground state's band edges weren't searched for again with spin–orbit coupling, so its gap with that may be too wide."]}, "run_times": {"this_property": ["Drawing of randomly displaced supercells: 2 s on 4 vCPUs (AMD EPYC).", "r²SCAN+rVV10 single point, 74 runs: from 14 s (60 atoms, 4 k-points) to 78 s (100 atoms, 12 k-points) on 16 vCPUs (AMD EPYC), summing to 35 min.", "r²SCAN DFPT permittivity and Born charges with their ground state (20 atoms, 54 k-points, further k-points of its own for the field's response): 92 s on 16 vCPUs (AMD EPYC).", "phono3py and FourPhonon, phonon Boltzmann transport with three-phonon scattering and randomly sampled four-phonon processes, after a fit of force constants to given forces (20 atoms, 525 three-phonon q-points): 3.2 min on 16 vCPUs (Intel Xeon).", "Together these used 11 vCPU-hours."]}}